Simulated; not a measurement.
{"formula": "ScCl5", "space_group": "P2/m", "property": "refractive index and optical absorption", "method": {"name": "r²SCAN+rVV10 by independent particles, moved to HSE06's gap, without excitons, local fields, phonons or spin–orbit coupling", "program": "dft", "known_error": "In our tests on 54 crystals with direct gaps over 1.2 eV, it missed the refractive index measured below the gap by 3% on average, while Abbe numbers were about a quarter too high, and absorption near the edge was often only half the measured."}, "notes": ["Local fields would lower the index and the absorption most for light polarised perpendicular to its layers. In our tests on four layered semiconductors, that index less the one within the layers was 0.2 to 0.6 too high, so a large birefringence may be half the real one, and a small one many times too small or of the wrong sign.", "The onsets share the error of HSE06's gap. In our tests on 150 semiconductors to which it gave 1 to 4 eV, HSE06 missed the measured gap by 0.3 eV on average, and was up to about 1 eV too narrow in ionic ones.", "Coordinates of k are in the reciprocal axes of the conventional cell.", "The remaining notes are on the crystal's structure and ground state.", "The gap of a halide in r²SCAN+rVV10 is typically 25 to 35% too narrow, by our tests."], "values": {"refractive_index_at_long_wavelengths": 1.78, "electronic_permittivity": 3.17, "refractive_index_at_589_nm": 1.82, "refractive_index_at_589_nm_by_polarisation": {"along b": 1.78, "at 28° from a": 1.78, "at 25° from c": 1.9}, "birefringence_at_long_wavelengths": 0.126, "birefringence_at_589_nm": 0.13, "abbe_number": 27, "onset_of_direct_absorption_at_1_per_μm_eV": 3.96, "onset_above_band_gap_eV": 0.18, "onset_of_direct_absorption_at_10_per_μm_eV": 5.25, "direct_absorption_at_589_nm_per_μm": 0, "efficiency_of_an_ideal_solar_cell_0.5_μm_thick_by_direct_absorption_percent": 0.1}, "structure": {"cell": {"a": 3.658, "b": 4.992, "c": 9.031, "beta": 93.1}, "sites": [["Sc", "1a", 0, 0, 0], ["Cl", "1b", 0, 0.5, 0], ["Cl", "2m", 0.4756, 0, 0.8131], ["Cl", "2n", 0.0828, 0.5, 0.3967]], "relaxed_in": "r²SCAN+rVV10", "starting_structure": "a calculated one from the Alexandria database"}, "ground_state": {"method": "r²SCAN+rVV10", "program": "dft", "energy_above_hull_meV_per_atom": 65, "magnetic_order": "none"}, "notes_on_the_results": {"notes": ["Every transition is moved up by 1.16 eV, which makes the least direct gap 3.82 eV, as in HSE06. The band gap in HSE06 is 3.77 eV, and without phonons nothing is absorbed between the two.", "The transition across r²SCAN+rVV10's least direct gap, at the zone-boundary point k = (0, 0, 0.5), is weak: its Kane energy 2|p|²/m is 0.04 eV, as a mean over polarisations. That is summed over the 2 transitions within about 0.03 eV of the lowest. The first transition at that point whose mean Kane energy is 1 eV or more lies 1.34 eV higher.", "Some polarisation reaches 1 per μm at 3.90 eV, and at 4.15 eV all of them do, a spread of 0.26 eV. The first polarisation lies nearly perpendicular to the ab plane and the last along b, 90° apart. In between, the strongest absorption falls back to 1.8 per μm, at 4.15 eV.", "Up to 11 eV, the mean ε₂, smoothed by 0.1 eV, has peaks of 0.52 at 4.5 eV, 4.3 at 5.9 eV, 2.9 at 7.7 eV and 6.9 at 9.5 eV.", "The remaining notes are on the crystal's structure and ground state.", "The crystal's relaxation began in space group Pm with 6 atoms in the primitive cell, and ended within 0.03 Å of the higher symmetry of space group P2/m."]}, "run_times": {"this_property": ["HSE06 single point with band energies (6 atoms, 64 k-points, bands at 3 k-points): 8 s on 16 vCPUs (AMD EPYC).", "r²SCAN+rVV10 single point with independent-particle optics (6 atoms, 96 k-points, 58 bands, k·p interpolation between the k-points): 40 s on 4 vCPUs (Intel Xeon).", "r²SCAN+rVV10 single point with independent-particle optics (6 atoms, 96 k-points, 1 k-point for the optics, 19 empty bands): 25 s on 4 vCPUs (Intel Xeon).", "Together these used 6.5 vCPU-minutes."]}}